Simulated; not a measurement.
{"formula": "CoGe", "space_group": "P2_13", "property": "a calculation that gave no result", "of": {"calculation": "a slab", "settings": {"faces": 3, "most_electrons": 2100, "hybrid_electrons": 1200, "states": true, "thickness": 12, "hybrid": false}, "face": "(1 1 1)", "cut": "2 of 2"}, "method": {"name": "a slab, for the crystal as relaxed in r²SCAN", "program": "dft"}, "notes": ["Those differ slightly, which adds to the error of any difference between the runs, and can by itself fail a check.", "The remaining notes are on the crystal's structure and ground state.", "A real form can lie above another if it is made at high pressure or temperature. DFT can also misrank two forms, as r²SCAN puts rutile above anatase, and hcp Co above bcc.", "r²SCAN puts the magnetic metals Cr, Fe and Co too low in energy beside many of their compounds, so one that has been made can seem unstable, most of all where that element is among its competing phases."], "caution": "The crystal's structure or ground state is in some doubt; see the notes after the results.", "structure": {"cell": {"a": 4.587}, "sites": [["Co", "4a", 0.1138, 0.1138, 0.1138], ["Ge", "4a", 0.4103, 0.4103, 0.4103]], "relaxed_in": "r²SCAN", "starting_structure": "a calculated one from the Materials Project"}, "ground_state": {"method": "r²SCAN", "program": "dft", "energy_above_hull_meV_per_atom": 84, "magnetic_order": "antiferromagnetic", "kind_of_order_is_decided_in_this_method": false}, "notes_on_the_results": {"notes": ["The slab of (1 1 1) gave no values. A run needed more time or memory than it was given.", "The remaining notes are on the crystal's structure and ground state.", "The crystal lies 84 meV per atom above another structure of this formula, one built by analogy with a form of NiGe, in space group Pnma.", "The magnetic order is undecided, since the lowest states are too close to rank with confidence. DFT often gives a metal weak moments that the real one lacks, so this one's may not be real.", "In its magnetic order, a distortion strains the crystal by up to 0.5% and shifts atoms by up to 0.02 Å, which is averaged out in the structure that is given."]}, "run_times": {"this_calculation": ["The learned potential PET-OMat, first guess at the structure, which DFT may not use (16 atoms): 8 s on 4 vCPUs (AMD EPYC).", "The learned potential PET-OMat, screening and relaxations of candidate slabs, 3 runs (at most 96 atoms): from 2.0 min (1 face) to 3.0 min (6 faces) on 16 vCPUs (AMD EPYC), summing to 7.8 min.", "r²SCAN relaxation in a fixed cell, with its SCF unconverged, 7 runs (spin-polarised, cell with vacuum): from 23 min (32 atoms, 36 k-points) to 2.7 h (64 atoms, 24 k-points) on 16 vCPUs, summing to 9.7 h.", "r²SCAN relaxation in a fixed cell, out of memory, 2 runs (64 atoms, 24 k-points, spin-polarised, cell with vacuum): 6 s each on 32 vCPUs (AMD EPYC).", "r²SCAN relaxation in a fixed cell, 3 runs (36 k-points, spin-polarised, cell with vacuum, 5 steps): from 59 min (32 atoms) to 4.3 h (48 atoms) on 32 vCPUs, summing to 7.7 h.", "r²SCAN single point, 4 runs (spin-polarised): from 3.5 min (16 atoms, 1,053 k-points) to 5.9 min (48 atoms, 81 k-points, cell with vacuum) on 16 vCPUs (AMD EPYC), summing to 19 min.", "r²SCAN single point (32 atoms, 81 k-points, spin-polarised, cell with vacuum): 16 min on 16 vCPUs (AMD EPYC).", "Together these used 413 vCPU-hours."]}}